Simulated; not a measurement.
{"formula": "Hf3Te2", "space_group": "I4/mmm", "property": "orbital make-up of the electronic states", "method": {"name": "r²SCAN+rVV10, with Löwdin's projections of the states", "program": "our DFT code", "known_error": "In our tests on 61 crystals, our DFT code and VASP agreed within 0.05 eV on a centre and 1 point on a share nine times in ten, but another choice of orbitals often changes a share by 10 to 60% of itself, and typically moves a centre by 0.1 eV, or by 0.3 for an early metal's d and 0.7 for a metal's p."}, "notes": ["Our DFT code projects the states on free atoms' orbitals, made orthogonal by Löwdin's method, and our own script averages over energy, so counts and shares are approximate.", "A shell's centre is the mean energy of the middle 80% of its filled states, over all its element's atoms, and its marks are the means around their 10% and 90% points. Its count includes its share of the bonds, so a formally empty shell has one too.", "Energies are from the Fermi level, and states are counted down to −17 eV. A shell may have gaps between its marks, so its centre is a mean and needn't be a level. Weight in a distant band can pull a mark far out, and the centre too.", "Densities of states are of both spins, and are converged to about 5%, except beside narrow peaks and in dips. Those at the Fermi level are averaged over about 0.1 eV, so beside a steep edge they take in its tail.", "The rest of the states lies in shells that aren't named, such as most elements' outer s, or in no orbital, as between the atoms. Most metals' empty p shells aren't projected on, so their neighbours' counts and shares take in part of that weight.", "These states are calculated without spin–orbit coupling, which would split Hf 5d and Te 5p."], "structure": {"cell": {"a": 3.683, "c": 18.253}, "sites": [["Hf", "2a", 0, 0, 0], ["Hf", "4e", 0, 0, 0.4064], ["Te", "4e", 0, 0, 0.1657]], "relaxed_in": "r²SCAN+rVV10", "starting_structure": "a calculated one from the Materials Project"}, "values": {"filled_shells": {"Hf 5d": {"electrons_per_atom": 3.1, "centre_eV": -1.93, "lower_mark_eV": -6.0, "upper_mark_eV": -0.4}, "Te 5s": {"electrons_per_atom": 1.7, "centre_eV": -12.17, "lower_mark_eV": -13.0, "upper_mark_eV": -8.1}, "Te 5p": {"electrons_per_atom": 4.3, "centre_eV": -3.78, "lower_mark_eV": -5.8, "upper_mark_eV": -1.8}}, "states_at_the_fermi_level_per_eV_per_atom": 0.38, "mean_states_per_eV_per_atom_in_ranges_from_the_fermi_level": {"−1.5 to 0 eV": 0.76, "−0.3 to 0 eV": 0.55, "0 to 0.3 eV": 0.37, "0 to 1.5 eV": 0.54}, "shares_at_the_fermi_level_percent": {"Hf 5d": 88, "Te 5p": 7, "Te 5s": 2, "the rest": 4}, "states_at_the_fermi_level_per_eV_per_atom_of_its_element": {"Hf 5d": 0.55, "Te 5s": 0.015, "Te 5p": 0.062}}, "ground_state": {"method": "r²SCAN+rVV10", "program": "our DFT code", "energy_above_hull_meV_per_atom": 0, "magnetic_order": "none"}, "notes_on_the_results": {"notes": ["Within 1.5 eV of the Fermi level the density of states, per eV and atom and averaged over about 0.1 eV, is highest (1.09) at −0.65 eV. It stays above half of that from −1.33 to −0.12 eV. Within 1.5 eV of the Fermi level it is lowest (0.34) at +0.60 eV."]}, "run_times": {"this_property": ["Our DFT code, r²SCAN+rVV10 single point with density of states (5 atoms, 10×10×10 k-mesh, 18×18×18 k-mesh for the density of states): 13 s on 16 vCPUs (AMD EPYC)."]}}